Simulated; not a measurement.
{"formula": "NaBeH3", "space_group": "P2_1/c", "property": "band gap", "method": {"name": "HSE06, without phonons or spin–orbit coupling, but for the values that name the coupling", "program": "dft", "known_error": "In our tests on crystals other than halides to which it gave 4 to 6 eV, HSE06 missed 14 measured band gaps by 0.4 eV on average, nearly always too narrow, and 28 edges of absorption by as much, either way."}, "notes": ["HSE06's band edges were sought on its k-mesh, at points where the ground state's bands lie at or near their edges, and where its own levels pointed to a narrower gap. So a place that symmetry doesn't fix is usually taken from those bands, and is only rough.", "Coordinates of k are in the reciprocal axes of the conventional cell."], "values": {"band_gap_eV": 5.89, "gap_type": "indirect", "valence_top_at": "near k = (0.33, 0, −0.33)", "conduction_bottom_at": "near k = (0, 0.36, 0)", "least_direct_gap_eV": 5.95, "least_direct_gap_at": "Γ", "band_gap_with_spin_orbit_eV": 5.89}, "structure": {"cell": {"a": 5.873, "b": 4.097, "c": 9.75, "beta": 113.81}, "sites": [["Na", "4e", 0.2357, 0.2348, 0.2139], ["Be", "4e", 0.35, 0.6442, 0.9923], ["H", "4e", 0.167, 0.7291, 0.8518], ["H", "4e", 0.3228, 0.7263, 0.1255], ["H", "4e", 0.3953, 0.2137, 0.4946]], "relaxed_in": "r²SCAN", "starting_structure": "a calculated one from the Alexandria database"}, "ground_state": {"method": "r²SCAN", "program": "dft", "energy_above_hull_meV_per_atom": 12, "band_gap_eV": 5.22, "magnetic_order": "none"}, "notes_on_the_results": {"notes": ["Spin–orbit coupling doesn't change the gap in r²SCAN on this structure, and so is taken not to change HSE06's.", "The remaining notes are on the crystal's structure and ground state.", "The crystal lies 12 meV per atom above another structure of this formula, one from our own calculations in space group P2_12_12_1."]}, "run_times": {"this_property": ["HSE06 single point with band energies (20 atoms, 30 k-points, bands at 7 k-points): 9 s on 16 vCPUs (AMD EPYC).", "r²SCAN+SOC single point with band energies (20 atoms, 48 k-points, with a search for the band edges over many further k-points): 8 s on 16 vCPUs (AMD EPYC).", "Together these used 4.5 vCPU-minutes.", "Of these, the runs added for a study of the band edges with spin–orbit coupling (methods run: r²SCAN+SOC) used 2.1 vCPU-minutes.", "A calculation may also rest on runs that weren't added for it."]}}